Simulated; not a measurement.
{"formula": "Tl2YInBr6", "space_group": "R3", "property": "Bader charges", "method": {"name": "r²SCAN+rVV10, with Bader's analysis of the density", "program": "our DFT code", "known_error": "In our tests on over 100 crystals, our DFT code's and VASP's mean charges of an element differed by 0.01 e in the median, and by about 0.3 e at most, in perchlorates, where our DFT code's match a calculation with all the electrons."}, "notes": ["A Bader charge is not an oxidation state: in a salt it's usually smaller, and in an alloy it also counts how the atoms share the space.", "Our own script averages the atoms' charges, and gives any maximum of the density on a bond between two like atoms of a non-metal or metalloid to those atoms.", "The values leave out spin–orbit coupling.", "The remaining notes are on the crystal's structure and ground state.", "The gap of a halide in r²SCAN+rVV10 is typically 25 to 35% too narrow, by our tests.", "With spin–orbit coupling a gap in r²SCAN+rVV10 is usually too narrow, so it needn't be nearer the real one than the gap without."], "caution": "The crystal's structure or ground state is in some doubt; see the notes after the results.", "structure": {"cell": {"a": 8.26, "c": 17.996}, "sites": [["Tl", "3a", 0, 0, 0], ["Tl", "3a", 0, 0, 0.4738], ["Y", "3a", 0, 0, 0.7107], ["In", "3a", 0, 0, 0.229], ["Br", "9b", 0.021, 0.4104, 0.4575], ["Br", "9b", 0.0734, 0.6777, 0.2807]], "relaxed_in": "r²SCAN+rVV10", "starting_structure": "a calculated one from the Alexandria database"}, "values": {"mean_charges_e": {"Tl": 0.72, "Y": 2.08, "In": 0.75, "Br": -0.71}, "mean_basin_volumes_Å3": {"Tl": 35.1, "Y": 14.8, "In": 31.2, "Br": 39.6}}, "ground_state": {"method": "r²SCAN+rVV10", "program": "our DFT code", "energy_above_hull_meV_per_atom": 63, "magnetic_order": "none"}, "notes_on_the_results": {"notes": ["The remaining notes are on the crystal's structure and ground state.", "The crystal's relaxation moved far from the starting structure."]}, "run_times": {"this_property": ["Our DFT code, r²SCAN+rVV10 single point with Bader charges (10 atoms, 5×5×5 k-mesh): 41 s on 4 vCPUs (Intel Xeon)."]}}